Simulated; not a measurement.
{"formula": "C12H8B2Br2O2", "space_group": "P2_1/c", "property": "relaxed structure and formation energy", "method": {"name": "r²SCAN+rVV10", "program": "dft", "known_error": "On molecular and organic crystals with hydrogen in our tests, none with a Hubbard U, it put 14 formation energies 0.1 eV per atom below their measured enthalpies, and made volumes 5% too small, on average. Its competing phases and elements may have used any of our builds. Put on one zero, their energies agreed within 0.13 meV per atom in nine of ten, but about one magnetic run in fifty ended in another state."}, "notes": ["The hull is built from a list of measured and predicted phases of these elements, in the same method. Most of those were relaxed by a learned potential and then loosely by DFT, which in a few left the potential's cell as it was.", "The formation energy leaves out zero-point energy, which matters with so much hydrogen.", "The cohesive energy is relative to free atoms, and not to free molecules.", "An organic compound can lie far above the hull and still keep, since its bonds change only over high barriers.", "The groups are judged by their atoms' distances, and leave out bonds to metals.", "A label such as C1 counts that element's sites, in the structure's order.", "Our list of phases has no other structure of this formula, so none was compared.", "In a crystal of molecules, the gap in r²SCAN+rVV10 was typically 35 to 45% narrower than by G₀W₀ in our tests."], "values": {"formation_energy_eV_per_atom": -0.23, "energy_above_hull_meV_per_atom": 257, "cohesive_energy_eV_per_atom": 5.32, "band_gap_eV": 2.75, "gap_is_direct": false, "least_direct_gap_eV": 3.22, "density_g_per_cm3": 2.13, "volume_Å3_per_atom": 10.95, "magnetic_order": "none", "covalent_groups_of_non_metals_per_formula_unit": {"C12H8B2Br2O2": 1}, "dimensions_of_bonding": 0, "is_polar": false, "nearest_neighbours_Å": {"H–O": 0.97, "C–H": 1.08, "B–O": 1.36, "C–C": 1.39, "C–Br": 1.93}, "neighbours": {"C1, C2 and C3": "1 H at 1.08 to 1.09 Å and 2 C at 1.39 to 1.40 Å (C–C–C 119 to 121°)", "C4": "2 C at 1.39 and 1.40 Å (124° apart) and 1 Br at 1.93 Å", "C5 and C6": "2 C at 1.40 to 1.42 Å (116 to 120° apart) and 1 B at 1.57 Å", "H1, H2 and H3": "1 C at 1.08 to 1.09 Å", "H4": "1 O at 0.97 Å, facing 1 Br at 2.22 Å (O–H···Br 148°)", "B": "1 O at 1.36 Å and 2 C at 1.57 Å", "O": "1 H at 0.97 Å and 1 B at 1.36 Å", "Br": "1 C at 1.93 Å"}, "lowest_mixture_of_other_formulas": [{"formula": "CH4", "space_group": "I-43m", "share_of_atoms": 0.385, "formation_energy_eV_per_atom": -0.258, "structure_is_from": "the Materials Project"}, {"formula": "C", "share_of_atoms": 0.385}, {"formula": "B2O3", "space_group": "Cmc2_1", "share_of_atoms": 0.128, "formation_energy_eV_per_atom": -2.582, "structure_is_from": "the Materials Project"}, {"formula": "BBr3", "space_group": "P6_3/m", "share_of_atoms": 0.103, "formation_energy_eV_per_atom": -0.555, "structure_is_from": "the Materials Project"}], "energy_above_that_mixture_meV_per_atom": 257}, "structure": {"cell": {"a": 8.937, "b": 3.848, "c": 17.956, "beta": 112.75}, "sites": [["C", "4e", 0.0578, 0.1716, 0.4138], ["C", "4e", 0.1004, 0.0908, 0.3492], ["C", "4e", 0.1708, 0.1712, 0.9817], ["C", "4e", 0.2561, 0.1657, 0.3548], ["C", "4e", 0.3274, 0.094, 0.9869], ["C", "4e", 0.3751, 0.1801, 0.9224], ["H", "4e", 0.0134, 0.5304, 0.7955], ["H", "4e", 0.064, 0.6143, 0.0902], ["H", "4e", 0.1383, 0.1054, 0.0322], ["H", "4e", 0.4501, 0.6823, 0.164], ["B", "4e", 0.4444, 0.5991, 0.5646], ["O", "4e", 0.3755, 0.6949, 0.6171], ["Br", "4e", 0.2951, 0.0421, 0.2598]], "relaxed_in": "r²SCAN+rVV10", "before_relaxation": {"source": "a measured one from the Crystallography Open Database", "space_group": "P2_1/c", "cell": {"a": 8.988, "b": 3.905, "c": 18.226, "beta": 113.25}, "sites": [["C", "4e", 0.0562, 0.1732, 0.4137], ["C", "4e", 0.1032, 0.0956, 0.3498], ["C", "4e", 0.1734, 0.1767, 0.9817], ["C", "4e", 0.2573, 0.1722, 0.3556], ["C", "4e", 0.3291, 0.0975, 0.9868], ["C", "4e", 0.3752, 0.1772, 0.9227], ["H", "4e", 0.0281, 0.5096, 0.8027], ["H", "4e", 0.0499, 0.6254, 0.0895], ["H", "4e", 0.1463, 0.1268, 0.0259], ["H", "4e", 0.4467, 0.7317, 0.1571], ["B", "4e", 0.4452, 0.5889, 0.5647], ["O", "4e", 0.3777, 0.6699, 0.6172], ["Br", "4e", 0.2947, 0.0562, 0.2615]]}}, "measured": ["Measured at 100 K: a = 8.988 Å, b = 3.905 Å, c = 18.226 Å and β = 113.25° (Durka et al., Acta Crystallographica B, 2014; COD 2105739). The relaxed volume is 3.1% smaller. In the measured cell, the relaxed fractional coordinates put every atom but H within 0.10 Å of its measured place, and every H within 0.23 Å. A measured place of H is often rough, above all where it was found with X-rays, which hardly see H and put it too near the atom that it is bonded to."], "notes_on_the_results": {"notes": ["DFT reaches this structure both by itself and after a learned potential has taken the relaxation's first steps. No distortion of lower symmetry was looked for, except any that an order of spins or orbitals brings, so the crystal may be unstable against one.", "The strongest bonds, judged by their lengths, form separate C₁₂H₈B₂O₂Br₂ groups, and the shortest contact between those is H–H at 2.37 Å. Between atoms other than H it is O–Br at 3.05 Å.", "The formation energy is relative to graphite, H₂ molecules, α-rhombohedral B, O₂ molecules and solid Br₂.", "No moments survive from a start with parallel spins.", "The band gap is indirect, from Γ to the zone-boundary point k = (0.5, 0.5, −0.5). The least direct gap lies at a point near k = (0.42, 0.47, −0.24). Here k is in the reciprocal axes of the conventional cell."]}, "run_times": {"relaxation_and_ground_state": ["The learned potential PET-MAD, first guess at the structure, which DFT may not use (52 atoms): 41 s on 4 vCPUs (AMD EPYC).", "r²SCAN+rVV10 single point, 2 runs (52 atoms, 16 k-points, spin-polarised): 13 to 15 s each on 16 vCPUs (AMD EPYC).", "r²SCAN+rVV10 relaxation, 5 runs (52 atoms): from 9 s (16 k-points, 2 steps) to 25 s (16 k-points, 12 steps) on 16 vCPUs (AMD EPYC), summing to 87 s.", "r²SCAN+rVV10 single point with band energies, 3 runs (52 atoms, 16 k-points): from 9 s (bands at 15 k-points) to 14 s (bands at 49 k-points) on 16 vCPUs (AMD EPYC), summing to 36 s.", "Together these used 43 vCPU-minutes."]}}